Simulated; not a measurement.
{"formula": "InNbF6", "space_group": "R-3m", "property": "relaxed structure and formation energy", "method": {"name": "r²SCAN", "program": "dft", "known_error": "On oxides and halides in our tests, it missed measured formation enthalpies by 0.07 eV per atom and volumes by 1% on average. Its competing phases and elements may have used any of our builds. Put on one zero, their energies agreed within 0.13 meV per atom in nine of ten, but about one magnetic run in fifty ended in another state."}, "notes": ["A learned potential took the relaxation's first steps, and DFT finished it. No distortion of lower symmetry was looked for, except any that an order of spins or orbitals brings, so the crystal may be unstable against one.", "The hull is built from a list of measured and predicted phases of these elements, in the same method. Most of those were relaxed by a learned potential and then loosely by DFT, which in a few left the potential's cell as it was.", "In our tests the cohesive energies of 22 transition metals missed by 0.4 eV per atom on average, and a compound carries its elements' errors in proportion.", "The formation energy is relative to tetragonal In, bcc Nb and F₂ molecules.", "The gap of a halide in r²SCAN is typically 25 to 35% too narrow, by our tests."], "values": {"formation_energy_eV_per_atom": -3.019, "energy_above_hull_meV_per_atom": 10, "cohesive_energy_eV_per_atom": 4.78, "band_gap_eV": 3.13, "gap_is_direct": true, "least_direct_gap_eV": 3.13, "density_g_per_cm3": 3.97, "volume_Å3_per_atom": 16.82, "magnetic_order": "none", "dimensions_of_bonding": 3, "is_polar": false, "nearest_neighbours_Å": {"Nb–F": 1.91, "In–F": 2.91}, "neighbours": {"In": "12 F (6 at 2.91 and 6 at 3.21 Å)", "Nb": "6 F at 1.91 Å [NbF₆ octahedron]", "F": "1 Nb at 1.91 Å and 2 In at 2.91 and 3.21 Å"}, "shortest_distances_of_other_pairs_Å": {"In–Nb": 3.94}, "lowest_mixture_of_other_formulas": [{"formula": "NbF5", "space_group": "C2/m", "share_of_atoms": 0.75, "formation_energy_eV_per_atom": -3.339, "structure_is_from": "the Materials Project"}, {"formula": "InF2", "space_group": "C2/c", "share_of_atoms": 0.188, "formation_energy_eV_per_atom": -2.498, "structure_is_from": "Alexandria"}, {"formula": "In", "share_of_atoms": 0.062}], "energy_above_that_mixture_meV_per_atom": -46}, "structure": {"cell": {"a": 7.692, "c": 7.878}, "sites": [["In", "3a", 0, 0, 0], ["Nb", "3b", 0, 0, 0.5], ["F", "18h", 0.1157, 0.8843, 0.6424]], "relaxed_in": "r²SCAN", "before_relaxation": {"source": "a calculated one from the Alexandria database", "space_group": "R-3m", "cell": {"a": 7.845, "c": 8.134}, "sites": [["In", "3a", 0, 0, 0], ["Nb", "3b", 0, 0, 0.5], ["F", "18h", 0.1156, 0.8844, 0.6402]]}}, "notes_on_the_results": {"notes": ["Through its 12 F, In shares faces with 2 Nb, edges with 6 In, and corners with 6 Nb. Through its 6 F, Nb shares faces with 2 In, and corners with 6 In.", "The crystal lies 10 meV per atom above another structure of this formula, one from our own calculations in space group P2/c. That structure has a formation energy of −3.028 eV per atom and 16.9 Å³ per atom, and is listed with 16 atoms in its primitive cell. On its own mesh of k-points, that structure's gap is 3.0 eV in r²SCAN.", "The relaxed crystal is itself among the listed phases, one from Alexandria.", "No moments survive from a start with parallel spins.", "The band gap is direct, at the zone-boundary point k = (0, 1, 0.5). Here k is in the reciprocal axes of the conventional cell."]}, "run_times": {"relaxation_and_ground_state": ["The learned potential PET-MAD, first guess at the structure, which DFT may not use (8 atoms): 12 s on 4 vCPUs (AMD EPYC).", "r²SCAN single point (8 atoms, 108 k-points, spin-polarised): 7 s on 4 vCPUs (AMD EPYC).", "r²SCAN relaxation (8 atoms, 108 k-points, 6 steps): 11 s on 4 vCPUs (AMD EPYC).", "r²SCAN relaxation (8 atoms, 7×7×7 k-mesh, 2 steps): 6 s on 16 vCPUs (AMD EPYC).", "r²SCAN single point with band energies, 2 runs (8 atoms, 80 k-points): 5 s (bands at 3 k-points) and 8 s (bands at 61 k-points) on 4 vCPUs (AMD EPYC).", "Together these used 4.5 vCPU-minutes."]}}